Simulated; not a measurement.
{"formula": "BaRh5Sb2", "space_group": "Immm", "property": "relaxed structure and formation energy", "method": {"name": "r²SCAN", "program": "dft", "known_error": "On compounds other than oxides and halides in our tests, it missed measured formation enthalpies by 0.06 eV per atom and volumes by 1.6% on average. Its competing phases and elements may have used any of our builds. Put on one zero, their energies agreed within 0.13 meV per atom in nine of ten, but about one magnetic run in fifty ended in another state."}, "notes": ["The values with spin–orbit coupling rest on a further run, with no atom moved. All the others leave it out.", "The hull is built from a list of measured and predicted phases of these elements, in the same method. Most of those were relaxed by a learned potential and then loosely by DFT, which in a few left the potential's cell as it was.", "In our tests the cohesive energies of 22 transition metals missed by 0.4 eV per atom on average, and a compound carries its elements' errors in proportion.", "The states at the Fermi level are averaged over about 0.1 eV.", "A label such as Rh1 counts that element's sites, in the structure's order.", "The formation energy is relative to bcc Ba, fcc Rh and rhombohedral Sb.", "Our list of phases has no other structure of this formula, so none was compared."], "structure": {"cell": {"a": 4.062, "b": 7.246, "c": 10.549}, "sites": [["Ba", "2a", 0, 0, 0], ["Rh", "2d", 0.5, 0, 0.5], ["Rh", "8l", 0, 0.1896, 0.3587], ["Sb", "4j", 0.5, 0, 0.2613]], "relaxed_in": "r²SCAN", "before_relaxation": {"source": "a guess, made by putting other elements into a known structure and scaling its cell", "space_group": "Immm", "cell": {"a": 4.155, "b": 7.241, "c": 10.583}, "sites": [["Ba", "2a", 0, 0, 0], ["Rh", "2d", 0.5, 0, 0.5], ["Rh", "8l", 0, 0.1962, 0.3404], ["Sb", "4j", 0.5, 0, 0.2715]]}}, "values": {"formation_energy_eV_per_atom": -0.386, "energy_above_hull_meV_per_atom": 127, "cohesive_energy_eV_per_atom": 4.68, "band_gap_eV": 0.0, "states_at_fermi_level_per_eV_per_atom": 0.61, "unenhanced_sommerfeld_coefficient_mJ_per_K2_per_mol_of_atoms": 1.44, "density_g_per_cm3": 9.58, "volume_Å3_per_atom": 19.4, "magnetic_order": "none", "formation_energy_with_spin_orbit_eV_per_atom": -0.381, "band_gap_with_spin_orbit_eV": 0.0, "states_at_fermi_level_with_spin_orbit_per_eV_per_atom": 0.61, "dimensions_of_bonding": 3, "is_polar": false, "nearest_neighbours_Å": {"Rh–Sb": 2.52, "Ba–Rh": 3.38}, "neighbours": {"Ba": "14 Rh (8 at 3.38, 2 at 3.62 and 4 at 4.03 Å), 4 Sb at 3.42 Å and 2 Ba at 4.06 Å", "Rh1": "2 Sb at 2.52 Å (180° apart), 8 Rh at 2.87 Å and 2 Ba at 3.62 Å", "Rh2": "3 Sb (1 at 2.58 and 2 at 2.66 Å), 6 Rh at 2.75 to 3.19 Å and 2 Ba at 3.38 Å", "Sb": "7 Rh (1 at 2.52, 2 at 2.58 and 4 at 2.66 Å) and 2 Ba at 3.42 Å"}, "lowest_mixture_of_other_formulas": [{"formula": "BaRh2Sb2", "space_group": "C2/c", "share_of_atoms": 0.625, "formation_energy_eV_per_atom": -0.821, "structure_is_from": "our own calculations"}, {"formula": "Rh", "share_of_atoms": 0.375}], "energy_above_that_mixture_meV_per_atom": 127}, "notes_on_the_results": {"notes": ["DFT reaches this structure both by itself and after a learned potential has taken the relaxation's first steps. No distortion of lower symmetry was looked for, except any that an order of spins or orbitals brings, so the crystal may be unstable against one.", "No lower state came from starting with parallel spins."]}, "run_times": {"relaxation_and_ground_state": ["The learned potential PET-MAD, first guess at the structure, which DFT may not use (8 atoms): 13 s on 4 vCPUs (AMD EPYC).", "r²SCAN single point, 6 runs (8 atoms): from 13 s (288 k-points, light settings) to 24 s (288 k-points, spin-polarised, light settings) on 4 vCPUs (AMD EPYC), summing to 1.8 min.", "r²SCAN relaxation (8 atoms, 288 k-points, 5 steps): 8 s on 16 vCPUs (AMD EPYC).", "r²SCAN relaxation (8 atoms, 128 k-points, 5 steps): 19 s on 4 vCPUs (AMD EPYC).", "r²SCAN single point with band energies (8 atoms, 288 k-points, bands at 244 k-points): 15 s on 16 vCPUs (AMD EPYC).", "r²SCAN single point with density of states (8 atoms, 135 k-points, 1,080-point k-mesh for the density of states): 25 s on 4 vCPUs (AMD EPYC).", "r²SCAN+SOC single point with density of states (8 atoms, 135 k-points, 1,080-point k-mesh for the density of states): 18 s on 16 vCPUs (AMD EPYC).", "Together these used 22 vCPU-minutes."]}}